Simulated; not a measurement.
{"property": "core-level binding energies and their shifts (XPS)", "surface": "bare Mo(110)", "species": "What this step leaves on the surface.", "step": "Further dissociation, on bare Mo(110): first SiH₄ dissociates at its bond to H; and in this step the fragment gives H to the face", "equation": "SiH₃* → SiH₂* + H*", "notation": "A star marks what is bound to the surface.", "molecules": ["SiH₄, silane"], "structure_from": "r²SCAN+rVV10 in our DFT code relaxed it, after a search with a learned potential. In that functional the step's energy is -0.46 eV, where a negative one is downhill. That doesn't show that the step occurs, and the product may have lower forms.", "series": ["Core levels after a step on several surfaces: first SiH₄ dissociates at its bond to H; and in this step the fragment gives H to the face, changing the surface", "Core levels after a step on bare Mo(110): SiH₄ loses one H after another, the first as it arrives from the gas, changing the number of ligands already lost"], "slab": "The slab was cut from the bulk crystal, with 4 atomic layers. The lowest 2 are held at the bulk's places. Here its cell has 64 Mo, Si and 4 H in all, on 1.12 nm², which makes 0.89 of the added species per nm².", "definition": "A binding energy is the energy that takes one electron out of that atom's core shell, with the other electrons relaxed and the nuclei held, as in the main line of an X-ray photoelectron spectrum (XPS). It counts from the Fermi level. For a shift from a gas, the clean face's work function is added. A shift is this line less the other, so that a positive one is a higher binding energy. Its initial-state part is the change in the depth of the shell's Kohn–Sham level without a hole, and its final-state part is the rest, which is negative where the hole is better screened. Satellites, multiplets and vibrations are left out.", "method": "Plane-wave PAW DFT in VASP 6.6.1, in r²SCAN, RPBE and PBEsol, all on that one structure, with a cutoff of 450 eV, real-space projectors, Gaussian smearing of 0.15 eV, a Γ-centred 3×3 mesh, and the Coulomb kernel cut off across the vacuum. The PAW files are Mo_sv, Si_GW and H. Each energy is the difference of two self-consistent total energies, with and without the hole (ΔSCF). The hole is spherical and has no spin, and the rest of the core is frozen. The runs have no spin. The electron goes to the Fermi level. Our own classical correction, for a charge and its mirror image with the calculated dipole, takes out the repulsion of the hole's periodic images. Charges are Bader's, from critic2, and count the hole's own. They're only a rough guide to a shift, since a hole makes its atom's basin swell, and the border between two atoms of one element moves easily. So a species' gain of Bader electrons overstates what the hole draws from the slab, most of all where its atom is bonded to the surface. A bond here is a distance within about 0.4 Å of the sum of two covalent radii. For H that is 0.3 Å, so a line's fragment may be named without an H that bridges to the surface.", "scale": "The calculation gives only differences, so each functional is made to match one measured line of each element, which no shift depends on: Si 2p3/2 at 107.1 eV in SiH4 gas (our estimate from the 107.3 eV that Ozaki et al., 2016 give for Si 2p, which we take for the doublet's centre); Mo 3d5/2 at 227.9 eV from the Fermi level in molybdenum (as given by the X-Ray Data Booklet).", "known_errors": "Our lab check was on faces of metals, clean and with atoms or small molecules. r²SCAN missed 19 measured shifts of the substrate's own top atoms by 0.07 eV on average, or 20% of their mean size (RPBE by 0.06 eV and PBEsol by 0.06 eV), and by 0.1 at most, and had the right sign in 15 of the 15 of 0.2 eV or more. It missed 34 binding energies by 0.20 eV on average, or 0.05% (RPBE by 0.26 eV and PBEsol by 0.27 eV), and by 0.7 at most. In a change of those from one species or surface to another it missed by 0.29 eV, or 23% of the changes' mean size. That met our own marks. It had no case like this one, with such a species on this sort of substrate, so these values' errors may be larger. On the molecules by which we chose the PAW files, r²SCAN's shifts differed on average from those of all-electron PySCF, whose whole core relaxes, by 0.18 eV for Si (7%; 6 molecules; 0.11 eV in the final-state part alone) and 0.17 eV for Mo (3%; 4 molecules; 0.04 eV in the final-state part alone). In tests on Al, Cu or Ru, a line moved by 0.02 eV on average and 0.07 at most with the holes twice as far apart, at the same coverage (6 holes, in PBEsol); by 0.01 eV on average and 0.02 at most with a finer k-mesh (6 holes, in PBEsol); by 0.04 eV on average and 0.14 at most with a cutoff of 600 eV and exact projectors (6 holes, in r²SCAN). At the top of a tall species the holes' distance moved one by 0.11 eV. No thicker slab of a metal was tested. No shift of a surface species from a free molecule was checked against measurements, and such a one also has the error of the face's vacuum level. The lines are for this coverage, and include the field of the species in the other cells. In three PBEsol tests outside metals, a quarter of the coverage moved a line by 0.14 to 0.37 eV, or 14 to 27% of the species' change to the vacuum level. A line also depends on its structure: bonds 0.02 Å shorter moved one molecule's Hf 4f by 0.22 eV.", "substrate": {"about": "Its own lines are of a hole in a supercell of 64 atoms of the bulk crystal, at the slab's calculated lattice. The scales' crystals have lattices of their own, so even a pure metal's line can differ a little from the one that sets its scale.", "binding_energy_eV": {"Mo 3d5/2": {"r²SCAN": 227.9, "RPBE": 227.9, "PBEsol": 227.9}}, "clean_face's_work_function_eV": {"r²SCAN": 4.63, "RPBE": 4.45, "PBEsol": 4.74}, "work_function_with_the_species_in_r²SCAN_eV": 4.58}, "lines": [{"line": "Si 2p3/2", "atom": "Si1", "which_is": "Si in SiH2, bonded to 2 H, and to 4 Mo of the surface", "atoms_like_it_with_itself": 1, "bond_lengths_ang": {"H": [1.49, 1.71], "surface Mo": [2.46, 2.47, 2.7, 3.04]}, "height_over_the_clean_face's_outermost_heavy_atom_ang": 1.9, "binding_energy_eV": {"r²SCAN": 99.11, "RPBE": 99.2, "PBEsol": 99.29}, "shifts": [{"from": "free SiH4's Si bonded to 4 H", "eV": {"r²SCAN": -3.35, "RPBE": -3.45, "PBEsol": -3.07}, "initial-state_part_in_r²SCAN_eV": 0.62, "final-state_part_in_r²SCAN_eV": -3.97}], "in_r²SCAN": {"bader_charge_without_and_with_the_hole_e": [0.72, -0.1], "species'_gain_of_bader_electrons_with_the_hole": 1.2, "correction_for_the_hole's_images_already_included_eV": 0.0}}, {"line": "Mo 3d5/2", "atom": "Mo2", "which_is": "surface Mo bonded to H and 10 Mo, and to Si of the species", "atoms_like_it_with_itself": 3, "bond_lengths_ang": {"H": [1.98], "Mo": "2.71 to 3.22", "species Si": [2.47]}, "height_over_the_clean_face's_outermost_heavy_atom_ang": 0.1, "binding_energy_eV": {"r²SCAN": 227.71, "RPBE": 227.7, "PBEsol": 227.69}, "shifts": [{"from": "the substrate's own line", "eV": {"r²SCAN": -0.18, "RPBE": -0.19, "PBEsol": -0.21}, "initial-state_part_in_r²SCAN_eV": -0.12, "final-state_part_in_r²SCAN_eV": -0.06}], "in_r²SCAN": {"bader_charge_without_and_with_the_hole_e": [0.15, -0.34], "range_of_the_like_atoms'_initial-state_shifts_from_this_one_eV": [-0.12, 0.09], "correction_for_the_hole's_images_already_included_eV": 0.0}}, {"line": "Mo 3d5/2", "atom": "Mo3", "which_is": "surface Mo bonded to H and 10 Mo", "atoms_like_it_with_itself": 4, "bond_lengths_ang": {"H": [2.03], "Mo": "2.66 to 3.14"}, "height_over_the_clean_face's_outermost_heavy_atom_ang": 0.0, "binding_energy_eV": {"r²SCAN": 227.73, "RPBE": 227.71, "PBEsol": 227.71}, "shifts": [{"from": "the substrate's own line", "eV": {"r²SCAN": -0.16, "RPBE": -0.18, "PBEsol": -0.19}, "initial-state_part_in_r²SCAN_eV": -0.03, "final-state_part_in_r²SCAN_eV": -0.13}], "in_r²SCAN": {"bader_charge_without_and_with_the_hole_e": [0.08, -0.36], "range_of_the_like_atoms'_initial-state_shifts_from_this_one_eV": [-0.05, 0.01], "correction_for_the_hole's_images_already_included_eV": 0.0}}, {"line": "Mo 3d5/2", "atom": "Mo4", "which_is": "surface Mo bonded to 10 Mo, and to Si of the species", "atoms_like_it_with_itself": 1, "bond_lengths_ang": {"Mo": "2.66 to 3.18", "species Si": [3.04]}, "height_over_the_clean_face's_outermost_heavy_atom_ang": 0.1, "binding_energy_eV": {"r²SCAN": 227.77, "RPBE": 227.75, "PBEsol": 227.75}, "shifts": [{"from": "the substrate's own line", "eV": {"r²SCAN": -0.12, "RPBE": -0.15, "PBEsol": -0.14}, "initial-state_part_in_r²SCAN_eV": 0.0, "final-state_part_in_r²SCAN_eV": -0.12}], "in_r²SCAN": {"bader_charge_without_and_with_the_hole_e": [0.08, -0.36], "correction_for_the_hole's_images_already_included_eV": 0.0}}], "agreement_of_the_functionals": {"shifts_whose_sign_they_agree_on": 4, "shifts_whose_sign_they_disagree_on": 0, "their_mean_span": "0.11 eV, or 12% of the shifts' mean size"}, "clean_face's_top_atoms'_binding_energies_in_r²SCAN_eV": ["Mo bonded to 10 Mo, 0.0 Å deep: 227.71", "Mo bonded to 14 Mo, 2.1 Å deep: 228.03"], "structure": {"about": "In Å, with z along the outward normal. The atoms with lines are numbered, and the rest of the species and the slab's nearest atoms follow.", "cell_ang": [[10.891, 0.0, 0.0], [-3.63, 10.268, 0.0], [0.0, 0.0, 20.0]], "atoms": ["Si1 0.00 0.00 0.00", "Mo2 1.09 1.23 -1.84", "Mo3 -4.37 1.20 -1.86", "Mo4 1.99 -1.36 -1.85", "H 0.11 -0.02 1.48", "H -0.55 -1.62 -0.07", "Mo -0.77 -1.40 -1.87", "H 2.51 2.11 -0.78", "H -2.95 2.12 -0.73", "Mo -3.46 2.47 -4.02", "Mo 2.88 -0.09 -4.01", "Mo -5.29 -0.09 -4.04", "Mo -7.06 1.18 -1.88", "Mo 1.06 -2.65 -4.02", "Mo -1.63 1.19 -1.79", "Mo 2.85 -3.92 -1.90", "Mo 4.69 -1.35 -1.90", "Mo 1.99 2.50 -4.06", "Mo -3.49 -1.37 -1.90", "Mo 0.11 3.78 -1.90", "Mo 0.15 -0.08 -4.06", "Mo -5.32 3.78 -1.90", "Mo 0.17 -3.97 -1.89", "Mo 2.85 3.77 -1.88", "Mo -2.56 -0.09 -4.02", "Mo 3.78 -2.65 -4.02", "Mo -6.19 2.47 -4.02", "Mo -0.75 2.48 -4.02", "Mo -2.58 3.76 -1.86"]}, "run_times": ["the ground state of a slab in VASP, in PBEsol and then RPBE and then r²SCAN (69 atoms): 2,149 s on 16 vCPUs (AMD EPYC).", "a core hole of a slab in VASP, in PBEsol and then RPBE and then r²SCAN, 4 runs (69 atoms): 2,303 to 3,425 s each on 16 vCPUs (AMD EPYC, Intel Xeon)."]}